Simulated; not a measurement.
{"formula": "Pd7Ga", "space_group": "Fm-3m", "property": "electric field gradients and quadrupole couplings", "method": {"name": "r²SCAN", "program": "our DFT code", "known_error": "In our tests on 74 crystals, 83 quadrupole couplings of various elements lay typically 10% from the measured ones, and within 25% four times in five, though small ones can be far off."}, "notes": ["The gradients are for atoms at rest. Vzz is the tensor's principal value of largest size. A coupling is the size of eQVzz/h, for the isotope's tabulated quadrupole moment Q (Stone, IAEA, INDC(NDS)-0833, 2021). A site's number counts its element's sites in the structure's order."], "caution": "Some of these results are doubtful; see the notes after them.", "values": {"sites": {"Pd1": {"Vzz_1e21_V_per_m2": 0.0}, "Pd2": {"Vzz_1e21_V_per_m2": 1.5, "asymmetry": 0.11, "Vzz_axis": "along ⟨110⟩ (towards a neighbouring Ga)", "isotope": "105Pd", "quadrupole_coupling_size_MHz": 23.9, "highest_NQR_line_MHz": 7.15}, "Ga": {"Vzz_1e21_V_per_m2": 0.0}}}, "structure": {"cell": {"a": 7.787}, "sites": [["Pd", "4a", 0, 0, 0], ["Pd", "24d", 0, 0.25, 0.25], ["Ga", "4b", 0.5, 0.5, 0.5]], "relaxed_in": "r²SCAN", "starting_structure": "a calculated one from the Alexandria database"}, "ground_state": {"method": "r²SCAN", "program": "our DFT code", "energy_above_hull_meV_per_atom": 25, "magnetic_order": "none"}, "notes_on_the_results": {"notes": ["By Löwdin's projections, Pd2's d orbitals hold 9.31 electrons, and dxy + dx²−y² − (dxz + dyz)/2 − dz² is 0.00, with z along the axis of Vzz. These counts move charge from anions to cations, so they compare only between sites with like neighbours, and to about 0.03 electron. A positive imbalance makes Vzz more positive, but uneven p orbitals, which aren't counted, often outweigh it.", "The gradient at Pd2 is what is left of large parts that cancel. In our repeats of gradients over 0.3 × 10²¹ V/m² that passed our other checks, our DFT code's and VASP's sizes differed by over a quarter at 3 of 36 sites of Pd and 12 of 55 of Pt."]}, "run_times": {"this_property": ["Our DFT code, r²SCAN single point with electric field gradients, 2 runs (8 atoms): 13 s (12×12×12 k-mesh) and 22 s (15×15×15 k-mesh) on 4 vCPUs (AMD EPYC).", "Our DFT code, r²SCAN single point (8 atoms, 9×9×9 k-mesh): 13 s on 4 vCPUs (AMD EPYC).", "Together these used 3.2 vCPU-minutes."]}}